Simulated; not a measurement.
{"formula": "BiSbSe3", "space_group": "Pnma", "property": "Bader charges", "method": {"name": "r²SCAN+rVV10, with Bader's analysis of the density", "program": "our DFT code", "known_error": "In our tests on over 100 crystals, our DFT code's and VASP's mean charges of an element differed by 0.01 e in the median, and by about 0.3 e at most, in perchlorates, where our DFT code's match a calculation with all the electrons."}, "notes": ["Sites are numbered by element in the order of the structure's list, and are given only where an element's atoms differ by 0.05 e or more.", "A Bader charge is not an oxidation state: in a salt it's usually smaller, and in an alloy it also counts how the atoms share the space.", "Our own script averages the atoms' charges, and gives any maximum of the density on a bond between two like atoms of a non-metal or metalloid to those atoms.", "The values leave out spin–orbit coupling.", "The remaining notes are on the crystal's structure and ground state.", "The ground state's band edges weren't searched for again with spin–orbit coupling, so its gap with that may be too wide. The ground state's two gaps alone don't show whether spin–orbit coupling has inverted the bands.", "Without spin–orbit coupling, the gap in r²SCAN+rVV10 of a compound of Pb, Bi or Po can be far wider than the real one, as it is in PbTe and Bi₂Te₃.", "With spin–orbit coupling a gap in r²SCAN+rVV10 is usually too narrow, unless the bands are inverted, so it needn't be nearer the real one than the gap without."], "values": {"mean_charges_e": {"Bi": 1.13, "Sb": 1.01, "Se": -0.71}, "charges_of_unlike_sites_e": {"Se1": -0.74, "Se2": -0.67, "Se3": -0.72}, "mean_basin_volumes_Å3": {"Bi": 24.8, "Sb": 24.0, "Se": 30.4}}, "structure": {"cell": {"a": 11.902, "b": 4.065, "c": 11.578}, "sites": [["Bi", "4c", 0.0098, 0.25, 0.1671], ["Sb", "4c", 0.3517, 0.25, 0.9546], ["Se", "4c", 0.0543, 0.25, 0.6293], ["Se", "4c", 0.2105, 0.25, 0.3049], ["Se", "4c", 0.3728, 0.25, 0.5556]], "relaxed_in": "r²SCAN+rVV10", "starting_structure": "a calculated one from the Materials Project"}, "ground_state": {"method": "r²SCAN+rVV10", "program": "our DFT code", "energy_above_hull_meV_per_atom": 5, "magnetic_order": "none"}, "run_times": {"this_property": ["Our DFT code, r²SCAN+rVV10 single point with Bader charges (20 atoms, 84 k-points): 23 s on 16 vCPUs (AMD EPYC)."]}}